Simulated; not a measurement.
{"material": "amorphous Si₆₅Al₃₅ oxide", "family": "silicate glasses and oxynitrides", "design": {"base": "Si", "second": "Al", "second_percent": 35, "third": null, "third_percent": 0, "fourth": null, "fourth_percent": 0, "nitrogen": 0}, "nominal_atomic_percent": {"Al": 12.39, "O": 64.6, "Si": 23.01}, "method": "The learned potential PET-MAD-S 1.6 cooled 6 melts of about 98 atoms (starting temperature 3900 to 4500 K) at 87 to 98 K/ps, with its pressure corrected to DFT's, to 45% of their starting temperature, and then to 300 K in a few ps. r²SCAN+rVV10 then relaxed each glass's atoms and volume at 0 K. Springs kept the hot anions from pairing. So fast a quench leaves more disorder than a real glass has, and the composition may really crystallise or unmix. VASP then calculated the cells in r²SCAN+rVV10 at one k-point, without spin. A cell counts as relaxed if no force is over 0.15 eV/Å. A learned potential proposes how the ions follow a strain or a field, and directions in which it slides are pinned. That can leave one cell's modulus a fifth too high. The moduli are Voigt's averages, an upper bound. Neighbours are counted within 1.32 times the cation's usual distance to its three nearest anions, and their means are over the cations. The mean bond length averages each kind of bond's median. The formation energy is from the elements' crystals and molecules, whose runs had their own cutoff and k-meshes, with no correction. The electrons' responses are plain r²SCAN's. The spectrum is of independent electrons on a finer mesh, with the empty bands raised by HSE06's shift. Tauc's line is fitted where α is 30,000 to 200,000 per cm, and no gap is given where it ends well below the cells' lowest transitions. The index is at 633 nm, from ε∞ in a finite field, with that spectrum's dispersion.", "check_against_measurements": {"summary": "Against measurements on dense films and bulk glasses of oxides and oxynitrides, this method's mean error, and its root-mean-square error in a change, were: density 1% low and 5% (45 cases); Young's modulus 18% low and 21% (29 cases); index 1% high and 3% (34 cases); dielectric constant κ 3% low and 37% (76 cases); Tauc gap 13% low and 23% (31 cases, and 1 with no value). Over amorphous materials of all sorts, they were 1% high and 2% for 50 bond lengths, and 1% high and 13% for 53 coordination numbers. No formation energy or thermal conductivity was compared.", "properties": {"density": {"bar": "met", "least_change_taken_as_resolved": "12%"}, "Young's modulus": {"bar": "missed, with an error in a change of 21% (23% among films), against a bar of 11% and 64% for predicting no change", "least_change_taken_as_resolved": "26%"}, "refractive index": {"bar": "missed, with an error in a change of 4.1% among films, against a bar of 3.5% and 19% for predicting no change", "least_change_taken_as_resolved": "7%"}, "dielectric constant κ": {"bar": "missed, with an error in a change of 37% (45% among films), against a bar of 15% and 90% for predicting no change", "least_change_taken_as_resolved": "57%"}, "Tauc gap": {"bar": "missed, with an error in a change of 23%, against a bar of 9% and 39% for predicting no change", "least_change_taken_as_resolved": "26%"}, "mean bond length": {"bar": "missed, with an error in a change of 2.7% among films, against a bar of 2% and 22% for predicting no change", "least_change_taken_as_resolved": "4%"}, "mean coordination number": {"bar": "missed, with an error in a change of 13% (15% among films), against a bar of 10% and 69% for predicting no change", "least_change_taken_as_resolved": "17%"}}}, "density_g_per_cm3": {"mean": 2.412, "standard_error": 0.027, "cells": 6}, "youngs_modulus_gpa": {"mean": 83.559, "standard_error": 2.691, "cells": 6}, "refractive_index": {"mean": 1.509, "standard_error": 0.006, "cells": 4}, "static_dielectric_constant": {"mean": 4.575, "standard_error": 0.089, "cells": 4}, "tauc_gap_ev": {"mean": 6.469, "standard_error": 0.066, "cells": 4}, "mean_coordination": {"mean": 4.068, "standard_error": 0.03, "cells": 6}, "mean_bond_length_angstrom": {"mean": 1.678, "standard_error": 0.006, "cells": 6}, "formation_energy_ev_per_atom": {"mean": -3.001, "standard_error": 0.005, "cells": 6}, "reuss_lower_bound_on_youngs_modulus_gpa": 76.658, "neighbours": {"Al": {"O": {"number": 4.194, "median_distance_angstrom": 1.785}}, "O": {"Al": {"number": 0.799, "median_distance_angstrom": 1.785}, "Si": {"number": 1.429, "median_distance_angstrom": 1.619}}, "Si": {"O": {"number": 4.0, "median_distance_angstrom": 1.619}}}, "spectrum": {"note": "Near and below the gap it includes the defect states that so fast a quench leaves.", "photon_energy_ev": [5.5, 6.0, 6.5, 7.0, 7.5, 8.0, 8.5, 9.0, 9.5], "epsilon_2": [0.001, 0.005, 0.021, 0.069, 0.135, 0.257, 0.412, 0.56, 0.756]}, "notes_on_the_results": {"remarks": ["HSE06's highest filled and lowest empty levels at Γ, which may be a defect's, lie 5.59, 5.46, 6.25, 5.63 eV apart in the cells. It puts the six levels on each side of the gap 1.14 eV further apart, on average, than r²SCAN does.", "Tauc's line is fitted to the cells' mean r²SCAN spectrum of independent electrons, raised by that much, where α is 30,000 to 200,000 cm⁻¹. α first reaches 10,000 cm⁻¹ at 6.85 eV and 100,000 cm⁻¹ at 8.50 eV.", "The cells' own indices are 1.502, 1.494, 1.521, 1.519, and those cells' mean density is 2.386 g/cm³."]}, "run_times": ["melt and quench on the learned potential PET-MAD-S 1.6, 3 runs (99 atoms): 3,892 to 4,091 s each on 4 vCPUs (AMD EPYC, Intel Xeon).", "r²SCAN+rVV10 relaxation in VASP, 6 runs (96 to 99 atoms): 202 to 366 s each on 16 vCPUs (AMD EPYC, Intel Xeon).", "r²SCAN response to a field in VASP, 4 runs (96 to 99 atoms): 764 to 1,531 s each on 16 vCPUs (AMD EPYC, Intel Xeon).", "r²SCAN+rVV10 force constants in VASP, 4 runs (96 to 99 atoms): 385 to 668 s each on 16 vCPUs (AMD EPYC, Intel Xeon).", "r²SCAN+rVV10 elastic constants in VASP, 6 runs (96 to 99 atoms): 527 to 1,109 s each on 16 vCPUs (AMD EPYC, Intel Xeon).", "HSE06 levels in VASP, 4 runs (96 to 99 atoms): 106 to 147 s each on 16 vCPUs (AMD EPYC, Intel Xeon).", "r²SCAN optical spectrum in VASP, 4 runs (96 to 99 atoms): 313 to 593 s each on 16 vCPUs (AMD EPYC, Intel Xeon).", "r²SCAN response to a field in VASP (again, by damped steps, as the Born charges had missed their sum rule) (99 atoms): 1,891 s on 16 vCPUs (AMD EPYC).", "melt and quench on the learned potential PET-MAD-S 1.6 (with VASP's single points, to correct its pressure), 3 runs (96 atoms): 5,797 to 6,787 s each on 4 vCPUs (AMD EPYC)."]}